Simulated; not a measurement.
{"formula": "KI4", "space_group": "P1", "property": "relaxed structure and formation energy", "method": {"name": "r²SCAN+rVV10", "program": "dft", "known_error": "On layered crystals in our tests, it missed measured formation enthalpies by 0.08 eV per atom and volumes by 1.9% on average. Its competing phases and elements may have used any of our builds. Put on one zero, their energies agreed within 0.13 meV per atom in nine of ten, but about one magnetic run in fifty ended in another state."}, "notes": ["The values with spin–orbit coupling rest on a further run, with no atom moved. All the others leave it out.", "The hull is built from a list of measured and predicted phases of these elements, in the same method. Most of those were relaxed by a learned potential and then loosely by DFT, which in a few left the potential's cell as it was.", "The states at the Fermi level are averaged over about 0.1 eV.", "A label such as I1 counts that element's sites, in the structure's order.", "The formation energy is relative to bcc K and solid I₂."], "caution": "Some of these results are doubtful; see the notes after them.", "values": {"formation_energy_eV_per_atom": -0.629, "energy_above_hull_meV_per_atom": 64, "cohesive_energy_eV_per_atom": 1.98, "band_gap_eV": 0.0, "states_at_fermi_level_per_eV_per_atom": 0.15, "unenhanced_sommerfeld_coefficient_mJ_per_K2_per_mol_of_atoms": 0.36, "density_g_per_cm3": 4.04, "volume_Å3_per_atom": 44.93, "magnetic_order": "none", "formation_energy_with_spin_orbit_eV_per_atom": -0.624, "band_gap_with_spin_orbit_eV": 0.0, "states_at_fermi_level_with_spin_orbit_per_eV_per_atom": 0.16, "dimensions_of_bonding": 2, "is_polar": true, "nearest_neighbours_Å": {"I–I": 3.03, "K–I": 3.48}, "neighbours": {"K": "8 I at 3.48 to 3.65 Å", "I1": "2 I at 3.03 Å (166° apart) and 2 K at 3.48 and 3.49 Å", "I2": "2 I at 3.03 Å (163° apart) and 2 K at 3.59 and 3.63 Å", "I3": "2 I at 3.03 Å (163° apart) and 2 K at 3.50 and 3.51 Å", "I4": "2 I at 3.03 Å (166° apart) and 2 K at 3.60 and 3.65 Å"}, "lowest_mixture_of_other_formulas": [{"formula": "KI3", "space_group": "Pnma", "share_of_atoms": 0.8, "formation_energy_eV_per_atom": -0.867, "structure_is_by_analogy": true}, {"formula": "I2", "share_of_atoms": 0.2}], "energy_above_that_mixture_meV_per_atom": 64}, "structure": {"cell": {"a": 5.065, "b": 6.003, "c": 8.571, "alpha": 76.58, "beta": 73.16, "gamma": 65.24}, "sites": [["K", "1a", 0, 0, 0], ["I", "1a", 0.3958, 0.9229, 0.2938], ["I", "1a", 0.6081, 0.5602, 0.7552], ["I", "1a", 0.6091, 0.0775, 0.7024], ["I", "1a", 0.9263, 0.4387, 0.249]], "relaxed_in": "r²SCAN+rVV10", "before_relaxation": {"source": "a calculated one from the Alexandria database", "space_group": "P1", "cell": {"a": 5.789, "b": 5.992, "c": 9.277, "alpha": 76.37, "beta": 72.47, "gamma": 62.42}, "sites": [["K", "1a", 0, 0, 0], ["I", "1a", 0.4015, 0.9504, 0.2524], ["I", "1a", 0.5909, 0.543, 0.7682], ["I", "1a", 0.6125, 0.052, 0.7166], ["I", "1a", 0.9102, 0.4552, 0.2339]]}}, "notes_on_the_results": {"notes": ["DFT reaches this structure both by itself and after a learned potential has taken the relaxation's first steps. No distortion of lower symmetry was looked for, except any that an order of spins or orbitals brings, so the crystal may be unstable against one.", "The crystal's structure is within 0.1 Å of space group C2.", "The strongest bonds, judged by their lengths, form layers, and the shortest contact between those is I–I at 4.22 Å.", "Another structure of this formula, one built by analogy with a form of CsI₄, in space group P2_1/c, lies 55 meV per atom below the crystal. That structure has a formation energy of −0.684 eV per atom and 42.0 Å³ per atom, and is listed with 20 atoms in its primitive cell. On its own mesh of k-points, that structure's gap is 1.8 eV in r²SCAN+rVV10.", "No moments survive from a start with parallel spins.", "In our runs, under 1% of the halogen-rich crystals that began from a measured structure were metals without moments. So the real crystal may distort, split its valences or take moments, and have a gap, though HSE06 seldom opened one in such a metal's own structure."]}, "run_times": {"relaxation_and_ground_state": ["The learned potential PET-MAD, first guess at the structure, which DFT may not use (5 atoms): 19 s on 4 vCPUs (AMD EPYC).", "r²SCAN+rVV10 single point, 4 runs (5 atoms): from 11 s (90 k-points, light settings) to 34 s (48 k-points, spin-polarised) on 4 vCPUs (Intel Xeon), summing to 93 s.", "r²SCAN+rVV10 relaxation, 9 runs (5 atoms): from 14 s (75 k-points, spin-polarised, 2 steps) to 2.5 min (168 k-points, spin-polarised, 13 steps) on 16 vCPUs, summing to 11 min.", "r²SCAN+rVV10 single point with band energies (5 atoms, 224 k-points, bands at 557 k-points): 15 s on 16 vCPUs (AMD EPYC).", "r²SCAN+rVV10 single point with density of states (5 atoms, 90 k-points, 720-point k-mesh for the density of states): 16 s on 16 vCPUs (Intel Xeon).", "r²SCAN+rVV10+SOC single point with density of states (5 atoms, 90 k-points, 720-point k-mesh for the density of states): 75 s on 16 vCPUs (Intel Xeon).", "Together these used 3.6 vCPU-hours."]}}